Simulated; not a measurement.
{"formula": "C16H14N2O10", "space_group": "P-1", "property": "electric field gradients and quadrupole couplings", "method": {"name": "r²SCAN+rVV10", "program": "dft", "known_error": "In our tests on 74 crystals, 83 quadrupole couplings of various elements lay typically 10% from the measured ones, and within 25% four times in five, though small ones can be far off."}, "notes": ["The gradients are for atoms at rest. Vzz is the tensor's principal value of largest size. A coupling is the size of eQVzz/h, for the isotope's tabulated quadrupole moment Q (Stone, IAEA, INDC(NDS)-0833, 2021). A site's number counts its element's sites in the structure's order.", "Our tests had no ²H, and no ¹⁴N in a molecule. Where water or a CH₃, NH₃ or NH₄ group turns, a measured coupling is an average, and can be far smaller.", "The remaining notes are on the crystal's structure and ground state.", "In a crystal of molecules, the gap in r²SCAN+rVV10 was typically 35 to 45% narrower than by G₀W₀ in our tests."], "caution": "Some of these results are doubtful; see the notes after them.", "values": {"sites": {"C1": {"Vzz_1e21_V_per_m2": 3.21, "asymmetry": 0.05}, "C2": {"Vzz_1e21_V_per_m2": 2.58, "asymmetry": 0.5}, "C3": {"Vzz_1e21_V_per_m2": 1.85, "asymmetry": 0.68}, "C4": {"Vzz_1e21_V_per_m2": 4.04, "asymmetry": 0.59}, "C5": {"Vzz_1e21_V_per_m2": 3.77, "asymmetry": 0.15}, "C6": {"Vzz_1e21_V_per_m2": 3.51, "asymmetry": 0.18}, "C7": {"Vzz_1e21_V_per_m2": -2.11, "asymmetry": 0.64}, "C8": {"Vzz_1e21_V_per_m2": 3.63, "asymmetry": 0.71}, "H1": {"Vzz_1e21_V_per_m2": 2.85, "asymmetry": 0.06, "isotope": "2H", "quadrupole_coupling_size_MHz": 0.197, "highest_NQR_line_MHz": 0.151}, "H2": {"Vzz_1e21_V_per_m2": 3.52, "asymmetry": 0.1, "isotope": "2H", "quadrupole_coupling_size_MHz": 0.243, "highest_NQR_line_MHz": 0.189}, "H3": {"Vzz_1e21_V_per_m2": 2.8, "asymmetry": 0.03, "isotope": "2H", "quadrupole_coupling_size_MHz": 0.194, "highest_NQR_line_MHz": 0.147}, "H4": {"Vzz_1e21_V_per_m2": 2.88, "asymmetry": 0.04, "isotope": "2H", "quadrupole_coupling_size_MHz": 0.199, "highest_NQR_line_MHz": 0.152}, "H5": {"Vzz_1e21_V_per_m2": 2.71, "asymmetry": 0.13, "isotope": "2H", "quadrupole_coupling_size_MHz": 0.187, "highest_NQR_line_MHz": 0.146}, "H6": {"Vzz_1e21_V_per_m2": 3.8, "asymmetry": 0.11, "isotope": "2H", "quadrupole_coupling_size_MHz": 0.263, "highest_NQR_line_MHz": 0.204}, "H7": {"Vzz_1e21_V_per_m2": 1.84, "asymmetry": 0.13, "isotope": "2H", "quadrupole_coupling_size_MHz": 0.127, "highest_NQR_line_MHz": 0.1}, "O1": {"Vzz_1e21_V_per_m2": -13.5, "asymmetry": 0.33, "isotope": "17O", "quadrupole_coupling_size_MHz": 8.33, "highest_NQR_line_MHz": 2.45}, "O2": {"Vzz_1e21_V_per_m2": 12.5, "asymmetry": 0.24, "isotope": "17O", "quadrupole_coupling_size_MHz": 7.71, "highest_NQR_line_MHz": 2.29}, "O3": {"Vzz_1e21_V_per_m2": -13.7, "asymmetry": 0.35, "isotope": "17O", "quadrupole_coupling_size_MHz": 8.45, "highest_NQR_line_MHz": 2.48}, "O4": {"Vzz_1e21_V_per_m2": -12.9, "asymmetry": 0.82, "isotope": "17O", "quadrupole_coupling_size_MHz": 7.99, "highest_NQR_line_MHz": 2.18}, "O5": {"Vzz_1e21_V_per_m2": 12.3, "asymmetry": 0.1, "isotope": "17O", "quadrupole_coupling_size_MHz": 7.6, "highest_NQR_line_MHz": 2.28}, "N": {"Vzz_1e21_V_per_m2": -10.7, "asymmetry": 0.33, "Vzz_axis": "at 59° to its shortest bond (to N)", "isotope": "14N", "quadrupole_coupling_size_MHz": 5.28, "highest_NQR_line_MHz": 4.4}}}, "structure": {"cell": {"a": 6.423, "b": 7.865, "c": 8.392, "alpha": 91.57, "beta": 104.65, "gamma": 105.62}, "sites": [["C", "2i", 0.0296, 0.2143, 0.3523], ["C", "2i", 0.072, 0.7434, 0.3483], ["C", "2i", 0.1295, 0.362, 0.629], ["C", "2i", 0.1403, 0.7312, 0.1913], ["C", "2i", 0.1789, 0.34, 0.4787], ["C", "2i", 0.1722, 0.888, 0.6272], ["C", "2i", 0.224, 0.8653, 0.4772], ["C", "2i", 0.279, 0.498, 0.765], ["H", "2i", 0.0703, 0.1983, 0.2361], ["H", "2i", 0.1959, 0.1735, -0.0242], ["H", "2i", 0.2905, 0.9855, 0.725], ["H", "2i", 0.3333, 0.4216, 0.4592], ["H", "2i", 0.2846, 0.6049, 0.0794], ["H", "2i", 0.2988, 0.0327, 0.0557], ["H", "2i", 0.5298, 0.7071, 0.829], ["O", "2i", 0.0938, 0.8224, 0.0787], ["O", "2i", 0.2628, 0.6229, 0.192], ["O", "2i", 0.2425, 0.4968, 0.9021], ["O", "2i", 0.3415, 0.1528, 0.0241], ["O", "2i", 0.4426, 0.6148, 0.7284], ["N", "2i", 0.4228, 0.9571, 0.4393]], "relaxed_in": "r²SCAN+rVV10", "starting_structure": "a measured one from the Crystallography Open Database"}, "ground_state": {"method": "r²SCAN+rVV10", "program": "dft", "energy_above_hull_meV_per_atom": 209, "magnetic_order": "none"}, "notes_on_the_results": {"notes": ["By Löwdin's projections, N's p orbital along the axis of Vzz holds 1.55 electrons, and the two across it 1.06 each on average. These counts move charge from anions to cations, so they compare only between sites with like neighbours, and to about 0.03 electron. In our tests such counts followed large changes of a gradient, but not always those of about 10%.", "Where the asymmetry is near 1, Vzz's sign and axis say little.", "The remaining notes are on the crystal's structure and ground state.", "Its volume ends 9% smaller than in the measured structure from which it began. The calculation leaves out thermal and zero-point expansion."]}, "run_times": {"this_property": ["r²SCAN+rVV10 single point with electric field gradients (42 atoms, 112 k-points): 15 s on 16 vCPUs (Intel Xeon).", "r²SCAN+rVV10 single point (42 atoms, 112 k-points): 35 s on 16 vCPUs (Intel Xeon).", "Together these used 13 vCPU-minutes."]}}